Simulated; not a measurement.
{"title": "A matched pair for the selective deposition of P-doped Si: PCl₃, with no inhibitor, on H-terminated Ge and on SiO₂", "precursor": "PCl₃ [phosphorus trichloride]", "series": ["Selective deposition: PCl₃ [phosphorus trichloride], with no inhibitor, on two surfaces. The first is each member in turn, and the second is amorphous SiO₂ with 4.1 OH per nm²", "Selective deposition: each precursor, with no inhibitor, on two surfaces. The first is Ge(100)-(2×1), with one H on each dimer atom, and the second is amorphous SiO₂ with 4.1 OH per nm²"], "method": "Plane-wave PAW DFT, on periodic slabs. Learned potentials quenched any glass and proposed the poses and paths, and r²SCAN+rVV10 refined the lowest, so it gives the structures, bond lengths and charges. The other functionals' energies are single points on those structures, with hybrids only where the slab has a gap. A lower pose or path may exist, and only a few sorts of first reaction were searched.", "known_errors": "Such calculations failed our test of whether they predict a measured selectivity. A kinetic rule, which we fixed beforehand, turned their energies into a call of growth on one surface, on the other, or with no selectivity. It was right for 22 of 50 published cases (44%), where always saying “no selectivity” is right for 25. Of the 25 selective cases it got 6 and had 3 backwards, and it called 9 of the other 25 selective. Where all the functionals agreed it was right for 19 of 38. On 24 further cases it got 11, as does that same guess. This tests the slabs, the energies and that rule together, and says nothing of any one energy's accuracy. The simpler comparisons of rates that are given here weren't tested themselves, and neither they nor the methods' agreement should be read as a forecast of whether or where a film grows. Each surface is one small, ideal patch, which is taken to stay as it is. A rate is that of the most reactive site that was found, however scarce, so a face with few such sites can seem as reactive as one with many. Steps, grain boundaries, dirt, later reactions, the precursor's decomposition in the gas and the growth of nuclei are left out, so a ratio of first steps' rates isn't a film's selectivity. This method's transition states missed our check against measurements: r²SCAN+rVV10 put 18 of 19, mostly of small molecules on silicon and metals, lower against the gas than experiments do, and was off by 0.38 eV on average (76% of their mean size, or 3.7 decades in a rate at 250 °C), and rev-vdW-DF2 by 0.30 eV (59%). A second check judged r²SCAN+rVV10's mean errors by pass marks that we fixed beforehand. Its measurements are mostly of small molecules, and its desorptions mostly of weakly bound ones, near 200 K. The 55 free-energy barriers to desorption from metals were 22% off, mostly too high, which passes, but is no better than guessing one value for all (rev-vdW-DF2 was 30% off, mostly too low, and misses). Without Au and Ag r²SCAN+rVV10's error is 32%, which would miss. The 31 on bare oxides and graphite were 18% off, which passes (rev-vdW-DF2 was 29% off, and misses). The 20 prefactors of desorption were 1.5 decades off, mostly too high, which only just passes, but is no better than guessing one value for all. The 16 free-energy barriers to a first reaction on metals were 26% off, mostly too low, which misses (rev-vdW-DF2 was 26% off, mostly too low, and misses). The 14 free-energy barriers to a layer's decomposition on metals were 51% off, mostly too high, which misses, and is no better than guessing one value for all (rev-vdW-DF2 was 50% off, and misses). The worst was four times too high, in a perfect layer that left its fragments no free site, and 3 more layers gave no value. The 10 chances that a precursor reacts at a collision were 4.2 decades off, too high in 8, which misses, and is no better than guessing one value for all (rev-vdW-DF2 was 4.0 decades off, too high in 8, and misses). About half of those references are our estimates from the dose that saturates a face, whereas the calculation is for its best site. The 12 chances that H₂ or CH₄ reacts at a collision with a metal were 1.6 decades off, too high in 12, which passes (rev-vdW-DF2 was 1.0 decades off, too high in 10, and passes). The 43 full layers' densities were 27% off, which misses. On metals the outcome was right for 42 of 43 molecules that react on heating, and 18 of 27 that leave whole, which misses. Another 5 of its slowest cases hadn't ended. No rate was checked for a precursor of Mo, Ru or Hf, on a native oxide, or for any precursor on a layer. Our H-terminated Ge(100) is taken to keep all its H, but a dimer's loss of H₂ costs only 1.3 eV on average in r²SCAN+rVV10. So a hot face has some bare dimers, whose reactions are left out, and can outweigh those that are given. The SiO₂ slab isn't in its lowest form. The values here count from the slab as it was prepared, unless they say otherwise.", "definitions": "Energies are electronic ones, in eV, with no zero-point term. A binding energy, a top and a reaction energy count from the surface and the molecule apart, and are negative where they lie lower. A reaction's top is its highest saddle, or what stands in for one, and its products may lie higher still. Its barrier is that top above the whole molecule's bound state, as it's given. No barrier was searched between that state and the gas or a path's start, so the desorption barrier is taken as the binding's size. A reaction's values are those of the site where its path was followed, and its product may lie lower at another. A table of the fastest reaction's rates takes each method's own fastest at each temperature. A star marks what is bound to the surface, and ·H a molecule or ligand that has taken up a hydrogen.", "rates": {"about": "Rates are by transition-state theory, from each named method's energies on r²SCAN+rVV10's structures, with a value for each temperature. The spread is the range of the methods' logarithms. rev-vdW-DF2 and optB88-vdW are close kin, so their agreement shows little. Gases are ideal, with their translation, rigid rotation, symmetry number and spin. Calculated vibrations are r²SCAN+rVV10's harmonic ones, of the whole molecule and of the surface's light atoms that it engages. A small imaginary one counts as real, and any under 50 cm⁻¹ is raised to that. Every site is taken to cover 0.2 nm², to match the calculated one, to ignore its neighbours and to trap each molecule that strikes it while it's empty. Desorption follows from that by detailed balance. “At once” marks a constant over kT/h, about 10¹³ s⁻¹, where this theory fails and no spread is given. A reaction's rate is how fast an unreacted site is converted for good, if that were its only reaction. A product can fall back until its by-product leaves, or until a further step uses it up, which is assumed to take a second. Only the time that a site spends unreacted is counted, so a rate can exceed that step's. The rate includes the wait for a molecule, so it can't exceed the collisions, and methods that all reach that limit may still differ on the barrier. Tunnelling, other conformers and a weakly bound molecule's free gliding are left out, so the spread isn't the whole error. These are single steps on an ideal face, and not rates of growth.", "celsius": [400, 500, 600], "pressures_Pa": {"precursor": 10}}, "surfaces": {"H-terminated Ge": {"is": "Ge(100)-(2×1), with one H on each dimer atom", "slab's_band_edges_from_the_vacuum_eV": {"r²SCAN+rVV10": {"highest_filled": -4.93, "lowest_empty": -3.54}, "HSE06-D3(BJ)": {"highest_filled": -5.11, "lowest_empty": -3.32}}}, "SiO₂": {"is": "amorphous SiO₂ with 4.1 OH per nm²", "note": "This is one patch of 1.5 nm² of one glass, whose sites differ from each other and from other patches'. It has strained small rings, and hollows about 5 Å deep.", "slab's_band_edges_from_the_vacuum_eV": {"r²SCAN+rVV10": {"highest_filled": -8.15, "lowest_empty": -1.93}, "HSE06-D3(BJ)": {"highest_filled": -9.09, "lowest_empty": -1.75}}}}, "precursor_on_the_clean_surfaces": {"H-terminated Ge": {"cell": "1.28 nm², 80 atoms before the gas, 2×2 k-points and 510 eV", "whole_molecule": {"held_by": "no bond or hydrogen bond, going by distances", "shortest_distances_Å": {"its P to the face's H": 2.54}, "binding_energy_eV": {"r²SCAN+rVV10": -0.34, "rev-vdW-DF2": -0.28, "optB88-vdW": -0.41, "HSE06-D3(BJ)": -0.47, "ωB97M-V": -0.42, "spread": "0.19 eV (56%)"}, "vibrations": "calculated", "desorption": {"log10_rate_constant_per_second": {"r²SCAN+rVV10": ["at once", "at once", "at once"], "rev-vdW-DF2": ["at once", "at once", "at once"], "optB88-vdW": ["at once", "at once", "at once"], "HSE06-D3(BJ)": ["at once", "at once", "at once"], "ωB97M-V": ["at once", "at once", "at once"]}}}, "fastest_reaction_by_r²SCAN+rVV10_at_500_C": {"equation": "Ge–H* + PCl₃ → Ge–Cl* + PHCl₂", "sort": "a swap of its Cl for the hydrogen of the face's Ge–H", "lengths_at_its_top_Å": {"Ge–H, parting": 1.58, "Ge–Cl, forming": 3.63, "P–H, forming": 2.0}, "barrier_eV": {"r²SCAN+rVV10": 1.14, "rev-vdW-DF2": 0.98, "optB88-vdW": 0.97, "HSE06-D3(BJ)": 1.23, "spread": "0.26 eV (23%)"}, "top_eV": {"r²SCAN+rVV10": 0.81, "rev-vdW-DF2": 0.7, "optB88-vdW": 0.56, "HSE06-D3(BJ)": 0.75, "spread": "0.25 eV (31%)"}, "reaction_energy_with_the_by_product_in_the_gas_eV": {"r²SCAN+rVV10": -0.44, "rev-vdW-DF2": -0.42, "optB88-vdW": -0.47, "HSE06-D3(BJ)": -0.53, "spread": "0.11 eV (25%)"}, "desorption_barrier_of_the_by_product_eV": {"r²SCAN+rVV10": 0.31, "rev-vdW-DF2": 0.28, "optB88-vdW": 0.37, "HSE06-D3(BJ)": 0.4, "spread": "0.12 eV (39%)"}, "vibrations": "calculated", "log10_prefactor_per_second_at_500_C": 12.8}, "log10_rate_of_the_fastest_reaction_per_site_per_second": {"r²SCAN+rVV10": [-5.8, -4.9, -4.2], "rev-vdW-DF2": [-5.0, -4.2, -3.6], "optB88-vdW": [-3.9, -3.3, -2.8], "HSE06-D3(BJ)": [-5.4, -4.6, -3.9], "spread": [1.9, 1.6, 1.4]}, "other_reactions": [{"equation": "PCl₃ → PCl₂* + Cl*", "doubts": ["Its top is the highest structure on the lowest way through all that DFT's search calculated, and may be no true saddle.", "Some of these results are doubtful; see the notes after them."], "r²SCAN+rVV10": {"top_eV": 1.03, "reaction_energy_eV": -0.73}, "notes_on_the_results": {"doubts": ["At 500 °C its product mostly falls back.", "Its reaction energy is that of a lower form of the product, to which no way was calculated."]}}]}, "SiO₂": {"cell": "1.45 nm², 101 atoms before the gas, 1×1 k-points and 540 eV", "whole_molecule": {"held_by": "no bond or hydrogen bond, going by distances", "shortest_distances_Å": {"its Cl to the face's H": 2.61}, "bader_charge_of_the_bound_molecule_e": 0.02, "binding_energy_eV": {"r²SCAN+rVV10": -0.63, "rev-vdW-DF2": -0.58, "optB88-vdW": -0.82, "HSE06-D3(BJ)": -0.75, "ωB97M-V": -0.67, "spread": "0.24 eV (38%)"}, "vibrations": "calculated", "desorption": {"log10_prefactor_per_second_at_500_C": 15.5, "log10_rate_constant_per_second": {"r²SCAN+rVV10": [12.0, 12.5, 12.8], "rev-vdW-DF2": [12.4, 12.8, 13.1], "optB88-vdW": [10.6, 11.2, 11.7], "HSE06-D3(BJ)": [11.1, 11.7, 12.1], "ωB97M-V": [11.7, 12.2, 12.6], "spread": [1.8, 1.6, 1.4]}}}, "fastest_reaction_by_r²SCAN+rVV10_at_500_C": {"equation": "O–H* + PCl₃ → O–PCl₂* + HCl", "sort": "exchange of its Cl with the face's O–H", "lengths_at_its_top_Å": {"O–H, parting": 0.97, "P–Cl, parting": 2.37, "H–Cl, forming": 2.66, "P–O, forming": 2.47}, "barrier_eV": {"r²SCAN+rVV10": 1.42, "rev-vdW-DF2": 1.31, "optB88-vdW": 1.42, "HSE06-D3(BJ)": 1.64, "ωB97M-V": 1.61, "spread": "0.33 eV (23%)"}, "top_eV": {"r²SCAN+rVV10": 0.79, "rev-vdW-DF2": 0.73, "optB88-vdW": 0.6, "HSE06-D3(BJ)": 0.89, "ωB97M-V": 0.94, "spread": "0.34 eV (43%)"}, "reaction_energy_with_the_by_product_in_the_gas_eV": {"r²SCAN+rVV10": -0.09, "rev-vdW-DF2": -0.04, "optB88-vdW": -0.13, "HSE06-D3(BJ)": -0.13, "ωB97M-V": -0.2, "spread": "0.16 eV"}, "desorption_barrier_of_the_by_product_eV": {"r²SCAN+rVV10": 0.39, "rev-vdW-DF2": 0.32, "optB88-vdW": 0.38, "HSE06-D3(BJ)": 0.36, "ωB97M-V": 0.32, "spread": "0.07 eV (18%)"}, "vibrations": "calculated", "log10_prefactor_per_second_at_500_C": 12.3}, "log10_rate_of_the_fastest_reaction_per_site_per_second": {"r²SCAN+rVV10": [-6.1, -5.2, -4.5], "rev-vdW-DF2": [-5.6, -4.8, -4.1], "optB88-vdW": [-4.6, -3.9, -3.3], "HSE06-D3(BJ)": [-6.8, -5.8, -5.0], "ωB97M-V": [-7.1, -6.1, -5.3], "spread": [2.5, 2.2, 2.0]}}}, "comparison": {"about": "These are calculated steps on ideal slabs, and no forecast of whether or where a film grows, even where the methods agree. A rule that we built on such steps called 22 of 50 published cases of selective deposition rightly (44%), where always saying “no selectivity” gets 25. What follows comes from the same states as the rates above. The precursor's uptake is how often an empty site gains it for at least a second. Where the bound molecule stays that long, every collision is assumed to count, less any that a calculated saddle before that state turns back. Otherwise it's the collisions times the chance of its likeliest reaction that leaves its central atom there. It has a range where a product can fall back or carry that atom off, or where the whole molecule, if it ignored its neighbours, would fill most sites but leaves within a second, as the further step that uses that state up takes a second or no time. Where r²SCAN+rVV10 has a by-product leave within that second, its calculated exit is the further step, and gives no range.", "log10_of_the_precursor's_uptake_on_H-terminated Ge_over_that_on_SiO₂": {"r²SCAN+rVV10": ["-2.2 to 0.3", "-2.9 to 0.3", "-3.9 to 0.3"], "rev-vdW-DF2": ["-2.4 to 0.6", "-3.6 to 0.6", "-4.6 to 0.6"], "optB88-vdW": ["-2.4 to 0.7", "-3.3 to 0.6", "-4.4 to 0.6"], "HSE06-D3(BJ)": ["-0.7 to 1.4", "-1.0 to 1.2", "-2.2 to 1.1"], "spread": [1.7, 2.6, 2.4]}, "at_500_C": "By r²SCAN+rVV10, on H-terminated Ge the precursor is taken up by reacting (PCl₃ → PCl₂* + Cl*), at very roughly 10^-8 s⁻¹, or at about 10^-5 s⁻¹ if the product of another path (Ge–H* + PCl₃ → Ge–Cl* + PHCl₂), which can fall back or desorb, is used up at once. On H-terminated Ge the top is approximate, so the rate is rough. On H-terminated Ge part of that reaction's way has no calculated top, so the rate may be too high. On H-terminated Ge every H is taken to stay, but some may leave as H₂ at this temperature, and the uptake at the freed atoms, which is left out, could be far faster and so overturn any lead of the other face's. On SiO₂ the precursor is taken up by reacting (O–H* + PCl₃ → O–PCl₂* + HCl), at about 10^-5 s⁻¹. Its calculated uptake is left undecided between the two by all 4 methods. It's under 10^-4 s⁻¹ on both by r²SCAN+rVV10, rev-vdW-DF2 and HSE06-D3(BJ)."}, "run_times": {"about": "Measured hours of all the calculations that this pair draws on, most of which other records share. A card is a GPU.", "programs": ["dft", "dft", "PET-MAD-S 1.6.0", "simple-dftd3 1.7"], "r²SCAN+rVV10": {"core_hours": 339.54}, "rev-vdW-DF2": {"core_hours": 11.7}, "optB88-vdW": {"core_hours": 10.27}, "HSE06-D3(BJ)": {"core_hours": 62.56}, "ωB97M-V": {"core_hours": 70.2, "card_hours": 0.01}, "searches, and other runs": {"core_hours": 80.03, "card_hours": 0.12}}}